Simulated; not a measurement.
{"formula": "Ti4FeIr3", "space_group": "I4/mmm", "property": "magnetic ground state among collinear orders", "method": {"name": "r²SCAN", "program": "dft", "known_error": "On metals of V to Ni other than oxides and halides in our tests, it told rightly whether a magnet has a net moment or is an antiferromagnet in 82 of 96, made strong magnets' net moments 14% too large on average, and gave moments to 13 of 22 that have no magnetic order. Its competing phases and elements may have used any of our builds. Put on one zero, their energies agreed within 0.13 meV per atom in nine of ten, but about one magnetic run in fifty ended in another state."}, "notes": ["The moments are spins alone, and a site's is that within a sphere whose radius is about 0.4 of its atom's shortest bond.", "A label such as Ir1 counts that element's sites, in the structure's order.", "The values with spin–orbit coupling rest on a further run, with no atom moved and the spins started along c. All the others leave it out.", "r²SCAN puts the magnetic metals Cr, Fe and Co too low in energy beside many of their compounds, so one that has been made can seem unstable, most of all where that element is among its competing phases.", "Plain r²SCAN's moments in the antiferromagnetic metals that we tested were about right where the measured ones are large, but 1 to 2 μB too high where those are about 2 μB or less. Plain r²SCAN also gives moments, small or large, to many metals that have no magnetic order."], "caution": "Some of these results are doubtful; see the notes after them.", "structure": {"cell": {"a": 4.352, "c": 12.334}, "sites": [["Ti", "8g", 0, 0.5, 0.1218], ["Fe", "2a", 0, 0, 0], ["Ir", "2b", 0, 0, 0.5], ["Ir", "4e", 0, 0, 0.2491]], "relaxed_in": "r²SCAN", "starting_structure": "a calculated one from the Alexandria database"}, "values": {"magnetic_order": "antiferromagnetic", "kind_of_order_is_decided_in_this_method": false, "net_moment_μB_per_formula_unit": 0.0, "site_moments_μB": {"Ti": [0.17, -0.17, 0.0], "Fe": [2.31, -2.31], "Ir1": [0.05, -0.05], "Ir2": [0.05, -0.05]}, "with_spin_orbit": {"sizes_of_spin_moments_μB": {"Ti": {"from": 0.01, "to": 0.16}, "Fe": 2.31}}, "without_it_on_the_same_k_points": {"sizes_of_spin_moments_μB": {"Ti": {"from": 0.01, "to": 0.16}, "Fe": 2.31}}, "list_of_orders": [{"order": "parallel spins", "energy_meV_per_magnetic_atom": 0}, {"order": "spins opposed in none of the Fe–Fe pairs at 4.34 Å, none at 6.14 Å and all at 6.90 Å", "energy_meV_per_magnetic_atom": 5.1}, {"order": "the ground state's order (spins opposed in half of the Fe–Fe pairs at 4.34 Å, half at 6.14 Å and half at 6.90 Å)", "energy_meV_per_magnetic_atom": 6.4}, {"order": "spins opposed in half of the Fe–Fe pairs at 4.34 Å, all at 6.14 Å and half at 6.90 Å", "energy_meV_per_magnetic_atom": 8.7}, {"order": "spins opposed in all of the Fe–Fe pairs at 4.34 Å, none at 6.14 Å and half at 6.90 Å", "energy_meV_per_magnetic_atom": 15.2}]}, "ground_state": {"method": "r²SCAN", "program": "dft", "energy_above_hull_meV_per_atom": 22}, "notes_on_the_results": {"notes": ["By their coarse meshes of k-points, the list's energies can be several meV off.", "The magnetic order is undecided, since the lowest states are too close to rank with confidence. One of them has a net moment of 2.1 μB per formula unit, and the values are for another. Spins are opposed in half of the Fe–Fe pairs at 4.35 Å and in half at 6.15 Å. The spins form (112) layers 2.8 Å apart, two up and two down.", "This is the lowest state found from ten collinear starts. The list's distances and energies, per Fe, are from rougher runs with fewer k-points, on the structure relaxed from parallel spins. With the two compared states relaxed and with the full k-points, this state lies 2.8 meV per Fe below parallel spins. The list leaves out the state without moments, which lies at +794.", "In its magnetic order, a distortion strains the crystal by up to 1.7%, which is averaged out in the structure that is given."]}}